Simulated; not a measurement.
{"material": "amorphous Hf₀.₇Ta₀.₃O₂.₁₅ on GaN", "family": "amorphous insulators on GaN and silicon carbide", "design": {"channel": "GaN", "host": "Hf", "guest": "Ta", "share": 0.3, "nitrogen": 0}, "what": "one periodic stack of amorphous Hf₀.₇Ta₀.₃O₂.₁₅ and GaN(0001), with two interfaces", "formula": "Ga120Hf23Ta10H18N120O80", "method": "Quenched from the melt with the learned potential PET-MAD, and partly relaxed in r²SCAN with the channel's inner planes held. The barriers use this stack's line-up, HSE06 edges for the channel, and dielectric-dependent PBE0 edges for the vibrating glass. The channel is two mirrored halves, whose backs are capped with hydrogen and face each other across a gap.", "check_against_measurements": {"summary": "Barriers for holes were compared with 18 photoemission values from three groups, mostly of simple oxides on GaN. A change of insulator within one group's values was 0.63 eV off, against 1.03 eV for predicting no change, but among the metal oxides alone it was hardly better than predicting no change. Barriers for electrons failed the same check (1.6 eV off, no better than no change), and oxynitrides, the interface's own dipole and the other properties are unchecked.", "properties": {"barrier for holes": {"bar": "missed, with an error in a change of 0.63 eV, where 0.5 was allowed and predicting no change gives 1.03", "least_change_taken_as_resolved": "0.65 eV"}}, "failed": {"barrier for electrons": "an error in a change of 1.63 eV, against a bar of 0.50 and 1.60 for predicting no change"}}, "known_limit": "Against 12 measured cases on GaN and SiC, ten of this method's conduction edges were within about 0.8 eV, as often high as low. MgO's was about 3 eV too low, and that of an oxide of Al and Ti 1.5 eV too high. So a change in the barrier for electrons between insulators was no better than predicting none.", "caveats": ["By our own rule, a cell is partly crystallised if its cations' strongest Bragg peak is over half a perfect crystal's. Glassy ones have 0.15 to 0.4 of it, and some lie between.", "The hybrid's gaps of these glasses can miss those of real films by about 2 eV either way. Silica's is 9.9 eV against a measured 8.9 (Afanas'ev and Stesmans, 2000), and MgO's barriers on GaN are 2.3 eV for holes and 0.1 for electrons, against a measured 1.2 and 2.8 (Supardan and colleagues, 2019)."], "against_photoemission": "This very pair wasn't compared. In the check's HfO₂ on GaN, the barrier for holes is 0.31 eV above the median of 2 series of measurements (whose values span 1.3 eV). This design may miss by another amount.", "quench_ps": 13.8, "partly_crystallised": false, "strongest_bragg_peak_of_the_cations": 0.28, "barriers_ev": {"electrons": 1.503, "holes": 1.1}, "r2scan_gap_at_one_k_point_ev": 2.298, "largest_force_left_ev_angstrom": 0.109, "structure_from_learned_potential": {"lattice_angstrom": [[9.567, 5.524, 0.0], [-9.567, 5.524, 0.0], [0.0, 0.0, 46.491]], "sites_fractional": [["Ga", 0.9941, 0.4917, 0.6013], ["Ga", 0.1584, 0.8276, 0.6029], ["Ga", 0.9906, 0.9911, 0.6026], ["Ga", 0.1605, 0.3282, 0.6041], ["Ga", 0.3297, 0.6611, 0.602], ["Ga", 0.3253, 0.1591, 0.6027], ["Ga", 0.4923, 0.49, 0.6051], ["Ga", 0.662, 0.8287, 0.603], ["Ga", 0.491, 0.9886, 0.6039], ["Ga", 0.6546, 0.3212, 0.6032], ["Ga", 0.8264, 0.655, 0.6029], ["Ga", 0.828, 0.16, 0.6029], ["N", 0.1623, 0.662, 0.5895], ["N", 0.326, 0.993, 0.5899], ["N", 0.159, 0.1598, 0.5902], ["N", 0.3308, 0.4947, 0.5897], ["N", 0.4952, 0.8261, 0.5886], ["N", 0.4929, 0.3269, 0.5896], ["N", 0.6599, 0.6581, 0.5912], ["N", 0.8268, 0.9938, 0.5889], ["N", 0.658, 0.1576, 0.5902], ["N", 0.8236, 0.4877, 0.5893], ["N", 0.9917, 0.8236, 0.5888], ["N", 0.9948, 0.3263, 0.589], ["Ga", 0.1666, 0.6664, 0.5474], ["Ga", 0.3326, 0.9989, 0.5478], ["Ga", 0.1658, 0.1662, 0.5479], ["Ga", 0.3337, 0.4994, 0.5479], ["Ga", 0.4997, 0.8327, 0.5473], ["Ga", 0.4994, 0.3332, 0.5477], ["Ga", 0.6656, 0.6655, 0.5483], ["Ga", 0.8327, 0.9993, 0.5474], ["Ga", 0.6655, 0.1654, 0.5479], ["Ga", 0.8318, 0.4984, 0.5474], ["Ga", 0.9991, 0.8321, 0.5474], ["Ga", 0.9998, 0.3322, 0.5474], ["N", 0.0, 0.5, 0.5339], ["N", 0.1667, 0.8333, 0.5339], ["N", 0.0, 0.0, 0.5339], ["N", 0.1667, 0.3333, 0.5339], ["N", 0.3333, 0.6667, 0.5339], ["N", 0.3333, 0.1667, 0.5339], ["N", 0.5, 0.5, 0.5339], ["N", 0.6667, 0.8333, 0.5339], ["N", 0.5, 0.0, 0.5339], ["N", 0.6667, 0.3333, 0.5339], ["N", 0.8333, 0.6667, 0.5339], ["N", 0.8333, 0.1667, 0.5339], ["Ga", 0.0, 0.5, 0.4918], ["Ga", 0.1667, 0.8333, 0.4918], ["Ga", 0.0, 0.0, 0.4918], ["Ga", 0.1667, 0.3333, 0.4918], ["Ga", 0.3333, 0.6667, 0.4918], ["Ga", 0.3333, 0.1667, 0.4918], ["Ga", 0.5, 0.5, 0.4918], ["Ga", 0.6667, 0.8333, 0.4918], ["Ga", 0.5, 0.0, 0.4918], ["Ga", 0.6667, 0.3333, 0.4918], ["Ga", 0.8333, 0.6667, 0.4918], ["Ga", 0.8333, 0.1667, 0.4918], ["N", 0.1667, 0.6667, 0.478], ["N", 0.3333, 1.0, 0.478], ["N", 0.1667, 0.1667, 0.478], ["N", 0.3333, 0.5, 0.478], ["N", 0.5, 0.8333, 0.478], ["N", 0.5, 0.3333, 0.478], ["N", 0.6667, 0.6667, 0.478], ["N", 0.8333, 1.0, 0.478], ["N", 0.6667, 0.1667, 0.478], ["N", 0.8333, 0.5, 0.478], ["N", 0.0, 0.8333, 0.478], ["N", 1.0, 0.3333, 0.478], ["Ga", 0.1667, 0.6667, 0.4359], ["Ga", 0.3333, 1.0, 0.4359], ["Ga", 0.1667, 0.1667, 0.4359], ["Ga", 0.3333, 0.5, 0.4359], ["Ga", 0.5, 0.8333, 0.4359], ["Ga", 0.5, 0.3333, 0.4359], ["Ga", 0.6667, 0.6667, 0.4359], ["Ga", 0.8333, 1.0, 0.4359], ["Ga", 0.6667, 0.1667, 0.4359], ["Ga", 0.8333, 0.5, 0.4359], ["Ga", 0.0, 0.8333, 0.4359], ["Ga", 1.0, 0.3333, 0.4359], ["N", 0.0, 0.5, 0.4221], ["N", 0.1667, 0.8333, 0.4221], ["N", 0.0, 0.0, 0.4221], ["N", 0.1667, 0.3333, 0.4221], ["N", 0.3333, 0.6667, 0.4221], ["N", 0.3333, 0.1667, 0.4221], ["N", 0.5, 0.5, 0.4221], ["N", 0.6667, 0.8333, 0.4221], ["N", 0.5, 0.0, 0.4221], ["N", 0.6667, 0.3333, 0.4221], ["N", 0.8333, 0.6667, 0.4221], ["N", 0.8333, 0.1667, 0.4221], ["Ga", 0.0, 0.5, 0.38], ["Ga", 0.1667, 0.8333, 0.38], ["Ga", 0.0, 0.0, 0.38], ["Ga", 0.1667, 0.3333, 0.38], ["Ga", 0.3333, 0.6667, 0.38], ["Ga", 0.3333, 0.1667, 0.38], ["Ga", 0.5, 0.5, 0.38], ["Ga", 0.6667, 0.8333, 0.38], ["Ga", 0.5, 0.0, 0.38], ["Ga", 0.6667, 0.3333, 0.38], ["Ga", 0.8333, 0.6667, 0.38], ["Ga", 0.8333, 0.1667, 0.38], ["N", 0.1667, 0.6667, 0.3663], ["N", 0.3333, 1.0, 0.3663], ["N", 0.1667, 0.1667, 0.3663], ["N", 0.3333, 0.5, 0.3663], ["N", 0.5, 0.8333, 0.3663], ["N", 0.5, 0.3333, 0.3663], ["N", 0.6667, 0.6667, 0.3663], ["N", 0.8333, 1.0, 0.3663], ["N", 0.6667, 0.1667, 0.3663], ["N", 0.8333, 0.5, 0.3663], ["N", 0.0, 0.8333, 0.3663], ["N", 1.0, 0.3333, 0.3663], ["H", 0.3333, 1.0, 0.3443], ["H", 0.1667, 0.1667, 0.3443], ["H", 0.3333, 0.5, 0.3443], ["H", 0.5, 0.8333, 0.3443], ["H", 0.6667, 0.6667, 0.3443], ["H", 0.6667, 0.1667, 0.3443], ["H", 0.8333, 0.5, 0.3443], ["H", 0.0, 0.8333, 0.3443], ["H", 1.0, 0.3333, 0.3443], ["Ga", 0.0059, 0.5067, 0.9998], ["Ga", 0.1707, 0.8363, 0.9999], ["Ga", 0.0004, 0.0028, 0.0003], ["Ga", 0.1701, 0.3362, 0.0064], ["Ga", 0.338, 0.6725, 0.0005], ["Ga", 0.3399, 0.1732, 0.9991], ["Ga", 0.5073, 0.5051, 0.9985], ["Ga", 0.6717, 0.8364, 0.0006], ["Ga", 0.5035, 0.0047, 0.9996], ["Ga", 0.67, 0.3353, 0.9996], ["Ga", 0.836, 0.6678, 0.0003], ["Ga", 0.8305, 0.1651, 0.9992], ["N", 0.1697, 0.6702, 0.0147], ["N", 0.3358, 0.005, 0.0137], ["N", 0.1713, 0.1695, 0.0139], ["N", 0.3387, 0.5027, 0.0134], ["N", 0.5049, 0.8387, 0.0136], ["N", 0.5042, 0.3381, 0.0134], ["N", 0.6692, 0.6674, 0.0147], ["N", 0.837, 0.0049, 0.0144], ["N", 0.6686, 0.17, 0.0144], ["N", 0.8372, 0.5009, 0.014], ["N", 0.003, 0.837, 0.0131], ["N", 0.0012, 0.3349, 0.0126], ["Ga", 0.167, 0.6674, 0.056], ["Ga", 0.334, 0.0006, 0.0554], ["Ga", 0.1676, 0.1654, 0.0564], ["Ga", 0.3362, 0.5019, 0.0562], ["Ga", 0.5012, 0.8348, 0.0556], ["Ga", 0.501, 0.3342, 0.0553], ["Ga", 0.667, 0.6665, 0.0559], ["Ga", 0.8336, 0.0006, 0.0559], ["Ga", 0.6664, 0.1669, 0.0557], ["Ga", 0.8334, 0.4999, 0.0556], ["Ga", 0.0004, 0.8333, 0.0555], ["Ga", 0.998, 0.3334, 0.056], ["N", 0.0, 0.5, 0.0696], ["N", 0.1667, 0.8333, 0.0696], ["N", 0.0, 0.0, 0.0696], ["N", 0.1667, 0.3333, 0.0696], ["N", 0.3333, 0.6667, 0.0696], ["N", 0.3333, 0.1667, 0.0696], ["N", 0.5, 0.5, 0.0696], ["N", 0.6667, 0.8333, 0.0696], ["N", 0.5, 0.0, 0.0696], ["N", 0.6667, 0.3333, 0.0696], ["N", 0.8333, 0.6667, 0.0696], ["N", 0.8333, 0.1667, 0.0696], ["Ga", 0.0, 0.5, 0.1117], ["Ga", 0.1667, 0.8333, 0.1117], ["Ga", 0.0, 0.0, 0.1117], ["Ga", 0.1667, 0.3333, 0.1117], ["Ga", 0.3333, 0.6667, 0.1117], ["Ga", 0.3333, 0.1667, 0.1117], ["Ga", 0.5, 0.5, 0.1117], ["Ga", 0.6667, 0.8333, 0.1117], ["Ga", 0.5, 0.0, 0.1117], ["Ga", 0.6667, 0.3333, 0.1117], ["Ga", 0.8333, 0.6667, 0.1117], ["Ga", 0.8333, 0.1667, 0.1117], ["N", 0.1667, 0.6667, 0.1255], ["N", 0.3333, 1.0, 0.1255], ["N", 0.1667, 0.1667, 0.1255], ["N", 0.3333, 0.5, 0.1255], ["N", 0.5, 0.8333, 0.1255], ["N", 0.5, 0.3333, 0.1255], ["N", 0.6667, 0.6667, 0.1255], ["N", 0.8333, 1.0, 0.1255], ["N", 0.6667, 0.1667, 0.1255], ["N", 0.8333, 0.5, 0.1255], ["N", 0.0, 0.8333, 0.1255], ["N", 1.0, 0.3333, 0.1255], ["Ga", 0.1667, 0.6667, 0.1676], ["Ga", 0.3333, 1.0, 0.1676], ["Ga", 0.1667, 0.1667, 0.1676], ["Ga", 0.3333, 0.5, 0.1676], ["Ga", 0.5, 0.8333, 0.1676], ["Ga", 0.5, 0.3333, 0.1676], ["Ga", 0.6667, 0.6667, 0.1676], ["Ga", 0.8333, 1.0, 0.1676], ["Ga", 0.6667, 0.1667, 0.1676], ["Ga", 0.8333, 0.5, 0.1676], ["Ga", 0.0, 0.8333, 0.1676], ["Ga", 1.0, 0.3333, 0.1676], ["N", 0.0, 0.5, 0.1814], ["N", 0.1667, 0.8333, 0.1814], ["N", 0.0, 0.0, 0.1814], ["N", 0.1667, 0.3333, 0.1814], ["N", 0.3333, 0.6667, 0.1814], ["N", 0.3333, 0.1667, 0.1814], ["N", 0.5, 0.5, 0.1814], ["N", 0.6667, 0.8333, 0.1814], ["N", 0.5, 0.0, 0.1814], ["N", 0.6667, 0.3333, 0.1814], ["N", 0.8333, 0.6667, 0.1814], ["N", 0.8333, 0.1667, 0.1814], ["Ga", 0.0, 0.5, 0.2235], ["Ga", 0.1667, 0.8333, 0.2235], ["Ga", 0.0, 0.0, 0.2235], ["Ga", 0.1667, 0.3333, 0.2235], ["Ga", 0.3333, 0.6667, 0.2235], ["Ga", 0.3333, 0.1667, 0.2235], ["Ga", 0.5, 0.5, 0.2235], ["Ga", 0.6667, 0.8333, 0.2235], ["Ga", 0.5, 0.0, 0.2235], ["Ga", 0.6667, 0.3333, 0.2235], ["Ga", 0.8333, 0.6667, 0.2235], ["Ga", 0.8333, 0.1667, 0.2235], ["N", 0.1667, 0.6667, 0.2372], ["N", 0.3333, 1.0, 0.2372], ["N", 0.1667, 0.1667, 0.2372], ["N", 0.3333, 0.5, 0.2372], ["N", 0.5, 0.8333, 0.2372], ["N", 0.5, 0.3333, 0.2372], ["N", 0.6667, 0.6667, 0.2372], ["N", 0.8333, 1.0, 0.2372], ["N", 0.6667, 0.1667, 0.2372], ["N", 0.8333, 0.5, 0.2372], ["N", 0.0, 0.8333, 0.2372], ["N", 1.0, 0.3333, 0.2372], ["H", 0.3333, 1.0, 0.2592], ["H", 0.1667, 0.1667, 0.2592], ["H", 0.3333, 0.5, 0.2592], ["H", 0.5, 0.8333, 0.2592], ["H", 0.6667, 0.6667, 0.2592], ["H", 0.6667, 0.1667, 0.2592], ["H", 0.8333, 0.5, 0.2592], ["H", 0.0, 0.8333, 0.2592], ["H", 1.0, 0.3333, 0.2592], ["Hf", 0.4768, 0.8659, 0.8842], ["O", 0.9634, 0.9489, 0.6407], ["O", 0.6183, 0.8488, 0.8546], ["O", 0.6487, 0.4468, 0.691], ["O", 0.3876, 0.1952, 0.8264], ["Hf", 0.8196, 0.4568, 0.6669], ["Hf", 0.3102, 0.989, 0.8354], ["O", 0.197, 0.8444, 0.9608], ["O", 0.6399, 0.525, 0.8049], ["O", 0.4571, 0.9961, 0.8598], ["O", 0.4124, 0.4007, 0.8988], ["O", 0.9586, 0.6344, 0.7977], ["Ta", 0.0072, 0.2215, 0.8408], ["O", 0.7989, 0.1556, 0.9606], ["O", 0.4646, 0.9414, 0.6417], ["O", 0.8977, 0.2995, 0.8134], ["Ta", 0.4642, 0.2927, 0.669], ["O", 0.3412, 0.3667, 0.7799], ["O", 0.0108, 0.6569, 0.9107], ["O", 0.3029, 0.8279, 0.6901], ["O", 0.1663, 0.5112, 0.69], ["O", 0.9248, 0.0467, 0.7555], ["O", 0.6357, 0.3182, 0.6446], ["O", 0.333, 0.8509, 0.9135], ["O", 0.5252, 0.7295, 0.8013], ["Hf", 0.8045, 0.6672, 0.783], ["O", 0.3205, 0.6552, 0.643], ["O", 0.6184, 0.7606, 0.904], ["O", 0.8084, 0.3222, 0.914], ["O", 0.8611, 0.3303, 0.6921], ["O", 0.8276, 0.6295, 0.643], ["Hf", 0.2535, 0.4183, 0.8854], ["Ta", 0.9715, 0.7431, 0.8783], ["Hf", 0.3144, 0.4784, 0.6698], ["O", 0.7323, 0.7486, 0.7469], ["Hf", 0.8479, 0.4966, 0.935], ["O", 0.9174, 0.5822, 0.8563], ["Ta", 0.7767, 0.8837, 0.8815], ["O", 0.8449, 0.7949, 0.8568], ["O", 0.1625, 0.938, 0.8025], ["Hf", 0.1599, 0.7651, 0.7797], ["O", 0.0914, 0.9182, 0.7005], ["Hf", 0.91, 0.9061, 0.7253], ["O", 0.064, 0.4067, 0.8557], ["O", 0.16, 0.5812, 0.8043], ["Hf", 0.5006, 0.3516, 0.9298], ["O", 0.8318, 0.6484, 0.961], ["O", 0.6974, 0.8224, 0.963], ["Hf", 0.6999, 0.8894, 0.8141], ["Hf", 0.1543, 0.6569, 0.6649], ["Hf", 0.0302, 0.4644, 0.7241], ["O", 0.5067, 0.0346, 0.9603], ["Hf", 0.1965, 0.6652, 0.9354], ["O", 0.1142, 0.6298, 0.7473], ["Ta", 0.676, 0.1575, 0.9329], ["O", 0.3232, 0.8398, 0.8097], ["O", 0.1424, 0.2214, 0.863], ["O", 0.9899, 0.5008, 0.641], ["O", 0.8058, 0.7426, 0.6959], ["O", 0.5267, 0.5097, 0.9585], ["Hf", 0.064, 0.0167, 0.7818], ["O", 0.6479, 0.0188, 0.9064], ["Hf", 0.9606, 0.8087, 0.6641], ["O", 0.7067, 0.0376, 0.7904], ["Hf", 0.6943, 0.6869, 0.9369], ["O", 0.0018, 0.8407, 0.7572], ["Ta", 0.0658, 0.0949, 0.9243], ["O", 0.354, 0.4787, 0.8389], ["O", 0.4677, 0.452, 0.646], ["O", 0.6775, 0.3387, 0.9595], ["O", 0.2033, 0.1351, 0.7478], ["O", 0.6881, 0.5083, 0.9153], ["Ta", 0.5141, 0.8352, 0.6668], ["O", 0.2856, 0.9174, 0.7478], ["O", 0.5081, 0.1766, 0.9164], ["O", 0.2226, 0.546, 0.9087], ["O", 0.8712, 0.8012, 0.9084], ["O", 0.3273, 0.6637, 0.9624], ["O", 0.4648, 0.6666, 0.6873], ["O", 0.9236, 0.0496, 0.6976], ["O", 0.1843, 0.0294, 0.9126], ["O", 0.3333, 0.3295, 0.6943], ["O", 0.8496, 0.0477, 0.8475], ["Ta", 0.6719, 0.583, 0.7219], ["O", 0.1257, 0.8044, 0.6432], ["Hf", 0.4425, 0.3898, 0.8158], ["O", 0.1564, 0.2837, 0.9207], ["O", 0.0161, 0.5265, 0.9601], ["Hf", 0.8844, 0.1859, 0.7764], ["O", 0.8583, 0.8617, 0.8003], ["O", 0.1764, 0.3534, 0.6423], ["O", 0.6395, 0.8245, 0.6424], ["O", 0.1393, 0.8727, 0.8618], ["O", 0.3462, 0.167, 0.6424], ["Hf", 0.3501, 0.6599, 0.8231], ["Hf", 0.9845, 0.4971, 0.8268], ["O", 0.6301, 0.9828, 0.6916], ["O", 0.3335, 0.6963, 0.8625], ["O", 0.8278, 0.1567, 0.6416], ["Hf", 0.3318, 0.011, 0.9363], ["O", 0.7667, 0.5355, 0.7472], ["O", 0.018, 0.0412, 0.9619], ["O", 0.4156, 0.1396, 0.6978], ["O", 0.8856, 0.313, 0.7485], ["O", 0.1575, 0.376, 0.7372], ["O", 0.3509, 0.1886, 0.9592], ["Hf", 0.8204, 0.134, 0.6819], ["O", 0.9083, 0.0488, 0.9014], ["Ta", 0.2938, 0.3297, 0.7405], ["Ta", 0.2761, 0.9588, 0.7104], ["O", 0.9834, 0.6115, 0.6905], ["O", 0.0487, 0.1807, 0.8028], ["O", 0.4872, 0.4845, 0.734]]}, "structure_after_r2scan": {"lattice_angstrom": [[9.567, 5.524, 0.0], [-9.567, 5.524, 0.0], [0.0, 0.0, 46.491]], "sites_fractional": [["Ga", 0.9976, 0.4959, 0.6018], ["Ga", 0.1621, 0.8317, 0.6027], ["Ga", 0.9949, 0.9965, 0.6024], ["Ga", 0.1639, 0.3322, 0.6044], ["Ga", 0.3331, 0.6649, 0.6019], ["Ga", 0.3299, 0.1639, 0.6031], ["Ga", 0.496, 0.4944, 0.6048], ["Ga", 0.6653, 0.8329, 0.6029], ["Ga", 0.4946, 0.9927, 0.6037], ["Ga", 0.6594, 0.326, 0.6035], ["Ga", 0.8305, 0.6601, 0.6033], ["Ga", 0.831, 0.1636, 0.6029], ["N", 0.1653, 0.6656, 0.5895], ["N", 0.3295, 0.9974, 0.5899], ["N", 0.1637, 0.1646, 0.5903], ["N", 0.3337, 0.4983, 0.5897], ["N", 0.4982, 0.8297, 0.5885], ["N", 0.4972, 0.331, 0.5896], ["N", 0.6636, 0.6623, 0.5911], ["N", 0.8301, 0.9977, 0.5889], ["N", 0.6612, 0.1618, 0.5902], ["N", 0.8274, 0.4924, 0.5896], ["N", 0.9951, 0.8279, 0.5889], ["N", 0.9982, 0.3306, 0.5892], ["Ga", 0.1668, 0.6669, 0.5475], ["Ga", 0.3331, 0.9998, 0.5478], ["Ga", 0.1664, 0.1668, 0.548], ["Ga", 0.3337, 0.4997, 0.5479], ["Ga", 0.5, 0.8331, 0.5473], ["Ga", 0.4999, 0.3336, 0.5477], ["Ga", 0.6659, 0.6659, 0.5483], ["Ga", 0.8329, 0.9998, 0.5474], ["Ga", 0.6659, 0.1661, 0.548], ["Ga", 0.8323, 0.4989, 0.5476], ["Ga", 0.9993, 0.8326, 0.5474], ["Ga", 0.0002, 0.3328, 0.5476], ["N", 0.0, 0.5, 0.5339], ["N", 0.1667, 0.8333, 0.5339], ["N", 0.0, 0.0, 0.5339], ["N", 0.1667, 0.3333, 0.5339], ["N", 0.3333, 0.6667, 0.5339], ["N", 0.3333, 0.1667, 0.5339], ["N", 0.5, 0.5, 0.5339], ["N", 0.6667, 0.8333, 0.5339], ["N", 0.5, 0.0, 0.5339], ["N", 0.6667, 0.3333, 0.5339], ["N", 0.8333, 0.6667, 0.5339], ["N", 0.8333, 0.1667, 0.5339], ["Ga", 0.0, 0.5, 0.4918], ["Ga", 0.1667, 0.8333, 0.4918], ["Ga", 0.0, 0.0, 0.4918], ["Ga", 0.1667, 0.3333, 0.4918], ["Ga", 0.3333, 0.6667, 0.4918], ["Ga", 0.3333, 0.1667, 0.4918], ["Ga", 0.5, 0.5, 0.4918], ["Ga", 0.6667, 0.8333, 0.4918], ["Ga", 0.5, 0.0, 0.4918], ["Ga", 0.6667, 0.3333, 0.4918], ["Ga", 0.8333, 0.6667, 0.4918], ["Ga", 0.8333, 0.1667, 0.4918], ["N", 0.1667, 0.6667, 0.478], ["N", 0.3333, 1.0, 0.478], ["N", 0.1667, 0.1667, 0.478], ["N", 0.3333, 0.5, 0.478], ["N", 0.5, 0.8333, 0.478], ["N", 0.5, 0.3333, 0.478], ["N", 0.6667, 0.6667, 0.478], ["N", 0.8333, 1.0, 0.478], ["N", 0.6667, 0.1667, 0.478], ["N", 0.8333, 0.5, 0.478], ["N", 0.0, 0.8333, 0.478], ["N", 1.0, 0.3333, 0.478], ["Ga", 0.1667, 0.6667, 0.4359], ["Ga", 0.3333, 1.0, 0.4359], ["Ga", 0.1667, 0.1667, 0.4359], ["Ga", 0.3333, 0.5, 0.4359], ["Ga", 0.5, 0.8333, 0.4359], ["Ga", 0.5, 0.3333, 0.4359], ["Ga", 0.6667, 0.6667, 0.4359], ["Ga", 0.8333, 1.0, 0.4359], ["Ga", 0.6667, 0.1667, 0.4359], ["Ga", 0.8333, 0.5, 0.4359], ["Ga", 0.0, 0.8333, 0.4359], ["Ga", 1.0, 0.3333, 0.4359], ["N", 0.0, 0.5, 0.4221], ["N", 0.1667, 0.8333, 0.4221], ["N", 0.0, 0.0, 0.4221], ["N", 0.1667, 0.3333, 0.4221], ["N", 0.3333, 0.6667, 0.4221], ["N", 0.3333, 0.1667, 0.4221], ["N", 0.5, 0.5, 0.4221], ["N", 0.6667, 0.8333, 0.4221], ["N", 0.5, 0.0, 0.4221], ["N", 0.6667, 0.3333, 0.4221], ["N", 0.8333, 0.6667, 0.4221], ["N", 0.8333, 0.1667, 0.4221], ["Ga", 0.0, 0.5, 0.38], ["Ga", 0.1667, 0.8333, 0.38], ["Ga", 0.0, 0.0, 0.38], ["Ga", 0.1667, 0.3333, 0.38], ["Ga", 0.3333, 0.6667, 0.38], ["Ga", 0.3333, 0.1667, 0.38], ["Ga", 0.5, 0.5, 0.38], ["Ga", 0.6667, 0.8333, 0.38], ["Ga", 0.5, 0.0, 0.38], ["Ga", 0.6667, 0.3333, 0.38], ["Ga", 0.8333, 0.6667, 0.38], ["Ga", 0.8333, 0.1667, 0.38], ["N", 0.1667, 0.6667, 0.3663], ["N", 0.3333, 1.0, 0.3663], ["N", 0.1667, 0.1667, 0.3663], ["N", 0.3333, 0.5, 0.3663], ["N", 0.5, 0.8333, 0.3663], ["N", 0.5, 0.3333, 0.3663], ["N", 0.6667, 0.6667, 0.3663], ["N", 0.8333, 1.0, 0.3663], ["N", 0.6667, 0.1667, 0.3663], ["N", 0.8333, 0.5, 0.3663], ["N", 0.0, 0.8333, 0.3663], ["N", 1.0, 0.3333, 0.3663], ["H", 0.3333, 1.0, 0.3443], ["H", 0.1667, 0.1667, 0.3443], ["H", 0.3333, 0.5, 0.3443], ["H", 0.5, 0.8333, 0.3443], ["H", 0.6667, 0.6667, 0.3443], ["H", 0.6667, 0.1667, 0.3443], ["H", 0.8333, 0.5, 0.3443], ["H", 0.0, 0.8333, 0.3443], ["H", 1.0, 0.3333, 0.3443], ["Ga", 0.0053, 0.5079, 0.9993], ["Ga", 0.1728, 0.8365, 0.9998], ["Ga", 0.0016, 0.0046, 0.0012], ["Ga", 0.1704, 0.3366, 0.0064], ["Ga", 0.3376, 0.6721, 0.0005], ["Ga", 0.3367, 0.1693, 0.9992], ["Ga", 0.5057, 0.5038, 0.998], ["Ga", 0.6703, 0.8357, 0.0009], ["Ga", 0.5052, 0.0065, 0.9997], ["Ga", 0.6727, 0.3373, 0.9998], ["Ga", 0.8354, 0.6696, 0.0002], ["Ga", 0.8322, 0.1666, 0.999], ["N", 0.1697, 0.6698, 0.0147], ["N", 0.3373, 0.0047, 0.014], ["N", 0.172, 0.1706, 0.0147], ["N", 0.3392, 0.503, 0.0136], ["N", 0.5041, 0.8393, 0.0137], ["N", 0.5035, 0.3365, 0.0126], ["N", 0.6678, 0.6663, 0.0145], ["N", 0.8363, 0.0049, 0.0144], ["N", 0.6705, 0.1711, 0.0144], ["N", 0.8383, 0.5039, 0.014], ["N", 0.0045, 0.8379, 0.013], ["N", 0.0018, 0.3364, 0.0125], ["Ga", 0.1668, 0.6672, 0.0559], ["Ga", 0.3341, 0.0006, 0.0555], ["Ga", 0.1679, 0.1659, 0.0567], ["Ga", 0.3364, 0.5021, 0.0562], ["Ga", 0.5008, 0.835, 0.0555], ["Ga", 0.5007, 0.3339, 0.0549], ["Ga", 0.6667, 0.6661, 0.0558], ["Ga", 0.8332, 0.0007, 0.0559], ["Ga", 0.6666, 0.1671, 0.0557], ["Ga", 0.8337, 0.5004, 0.0556], ["Ga", 0.0006, 0.8333, 0.0554], ["Ga", 0.9982, 0.3337, 0.0558], ["N", 0.0, 0.5, 0.0696], ["N", 0.1667, 0.8333, 0.0696], ["N", 0.0, 0.0, 0.0696], ["N", 0.1667, 0.3333, 0.0696], ["N", 0.3333, 0.6667, 0.0696], ["N", 0.3333, 0.1667, 0.0696], ["N", 0.5, 0.5, 0.0696], ["N", 0.6667, 0.8333, 0.0696], ["N", 0.5, 0.0, 0.0696], ["N", 0.6667, 0.3333, 0.0696], ["N", 0.8333, 0.6667, 0.0696], ["N", 0.8333, 0.1667, 0.0696], ["Ga", 0.0, 0.5, 0.1117], ["Ga", 0.1667, 0.8333, 0.1117], ["Ga", 0.0, 0.0, 0.1117], ["Ga", 0.1667, 0.3333, 0.1117], ["Ga", 0.3333, 0.6667, 0.1117], ["Ga", 0.3333, 0.1667, 0.1117], ["Ga", 0.5, 0.5, 0.1117], ["Ga", 0.6667, 0.8333, 0.1117], ["Ga", 0.5, 0.0, 0.1117], ["Ga", 0.6667, 0.3333, 0.1117], ["Ga", 0.8333, 0.6667, 0.1117], ["Ga", 0.8333, 0.1667, 0.1117], ["N", 0.1667, 0.6667, 0.1255], ["N", 0.3333, 1.0, 0.1255], ["N", 0.1667, 0.1667, 0.1255], ["N", 0.3333, 0.5, 0.1255], ["N", 0.5, 0.8333, 0.1255], ["N", 0.5, 0.3333, 0.1255], ["N", 0.6667, 0.6667, 0.1255], ["N", 0.8333, 1.0, 0.1255], ["N", 0.6667, 0.1667, 0.1255], ["N", 0.8333, 0.5, 0.1255], ["N", 0.0, 0.8333, 0.1255], ["N", 1.0, 0.3333, 0.1255], ["Ga", 0.1667, 0.6667, 0.1676], ["Ga", 0.3333, 1.0, 0.1676], ["Ga", 0.1667, 0.1667, 0.1676], ["Ga", 0.3333, 0.5, 0.1676], ["Ga", 0.5, 0.8333, 0.1676], ["Ga", 0.5, 0.3333, 0.1676], ["Ga", 0.6667, 0.6667, 0.1676], ["Ga", 0.8333, 1.0, 0.1676], ["Ga", 0.6667, 0.1667, 0.1676], ["Ga", 0.8333, 0.5, 0.1676], ["Ga", 0.0, 0.8333, 0.1676], ["Ga", 1.0, 0.3333, 0.1676], ["N", 0.0, 0.5, 0.1814], ["N", 0.1667, 0.8333, 0.1814], ["N", 0.0, 0.0, 0.1814], ["N", 0.1667, 0.3333, 0.1814], ["N", 0.3333, 0.6667, 0.1814], ["N", 0.3333, 0.1667, 0.1814], ["N", 0.5, 0.5, 0.1814], ["N", 0.6667, 0.8333, 0.1814], ["N", 0.5, 0.0, 0.1814], ["N", 0.6667, 0.3333, 0.1814], ["N", 0.8333, 0.6667, 0.1814], ["N", 0.8333, 0.1667, 0.1814], ["Ga", 0.0, 0.5, 0.2235], ["Ga", 0.1667, 0.8333, 0.2235], ["Ga", 0.0, 0.0, 0.2235], ["Ga", 0.1667, 0.3333, 0.2235], ["Ga", 0.3333, 0.6667, 0.2235], ["Ga", 0.3333, 0.1667, 0.2235], ["Ga", 0.5, 0.5, 0.2235], ["Ga", 0.6667, 0.8333, 0.2235], ["Ga", 0.5, 0.0, 0.2235], ["Ga", 0.6667, 0.3333, 0.2235], ["Ga", 0.8333, 0.6667, 0.2235], ["Ga", 0.8333, 0.1667, 0.2235], ["N", 0.1667, 0.6667, 0.2372], ["N", 0.3333, 1.0, 0.2372], ["N", 0.1667, 0.1667, 0.2372], ["N", 0.3333, 0.5, 0.2372], ["N", 0.5, 0.8333, 0.2372], ["N", 0.5, 0.3333, 0.2372], ["N", 0.6667, 0.6667, 0.2372], ["N", 0.8333, 1.0, 0.2372], ["N", 0.6667, 0.1667, 0.2372], ["N", 0.8333, 0.5, 0.2372], ["N", 0.0, 0.8333, 0.2372], ["N", 1.0, 0.3333, 0.2372], ["H", 0.3333, 1.0, 0.2592], ["H", 0.1667, 0.1667, 0.2592], ["H", 0.3333, 0.5, 0.2592], ["H", 0.5, 0.8333, 0.2592], ["H", 0.6667, 0.6667, 0.2592], ["H", 0.6667, 0.1667, 0.2592], ["H", 0.8333, 0.5, 0.2592], ["H", 0.0, 0.8333, 0.2592], ["H", 1.0, 0.3333, 0.2592], ["Hf", 0.5064, 0.8815, 0.8864], ["O", 0.9749, 0.9648, 0.6408], ["O", 0.6584, 0.8782, 0.8565], ["O", 0.6593, 0.4676, 0.6908], ["O", 0.4246, 0.2278, 0.8283], ["Hf", 0.8289, 0.472, 0.668], ["Hf", 0.3467, 0.0194, 0.8341], ["O", 0.2091, 0.846, 0.9611], ["O", 0.6595, 0.5544, 0.804], ["O", 0.4808, 0.9923, 0.8569], ["O", 0.4443, 0.461, 0.8921], ["O", 0.976, 0.6651, 0.7971], ["Ta", 0.0313, 0.2634, 0.8403], ["O", 0.8083, 0.1698, 0.9602], ["O", 0.4727, 0.9525, 0.6417], ["O", 0.9308, 0.3408, 0.8121], ["Ta", 0.4778, 0.3083, 0.6687], ["O", 0.3614, 0.3596, 0.7781], ["O", 0.0232, 0.6781, 0.9122], ["O", 0.3176, 0.8411, 0.6896], ["O", 0.1787, 0.5248, 0.6902], ["O", 0.9382, 0.0689, 0.7559], ["O", 0.6466, 0.3319, 0.6448], ["O", 0.3476, 0.8502, 0.9133], ["O", 0.56, 0.7753, 0.8024], ["Hf", 0.8223, 0.6961, 0.7818], ["O", 0.3273, 0.6638, 0.6427], ["O", 0.6364, 0.7953, 0.905], ["O", 0.8154, 0.3426, 0.9131], ["O", 0.8711, 0.3448, 0.692], ["O", 0.8399, 0.6444, 0.6434], ["Hf", 0.2899, 0.4827, 0.8776], ["Ta", 0.0181, 0.7951, 0.8809], ["Hf", 0.3234, 0.4907, 0.6694], ["O", 0.7503, 0.7765, 0.7463], ["Hf", 0.8486, 0.5157, 0.934], ["O", 0.9566, 0.6388, 0.857], ["Ta", 0.8124, 0.9238, 0.8851], ["O", 0.9139, 0.8719, 0.8598], ["O", 0.1917, 0.9743, 0.8023], ["Hf", 0.1777, 0.7946, 0.7789], ["O", 0.1091, 0.9345, 0.6996], ["Hf", 0.9339, 0.9348, 0.7252], ["O", 0.0876, 0.451, 0.8549], ["O", 0.1828, 0.6227, 0.8055], ["Hf", 0.4692, 0.3612, 0.9254], ["O", 0.8265, 0.6577, 0.9609], ["O", 0.686, 0.8204, 0.9632], ["Hf", 0.7347, 0.9305, 0.8164], ["Hf", 0.1645, 0.669, 0.6648], ["Hf", 0.0448, 0.4877, 0.7243], ["O", 0.5148, 0.0441, 0.9605], ["Hf", 0.1974, 0.6648, 0.9354], ["O", 0.1299, 0.6528, 0.7476], ["Ta", 0.6885, 0.1851, 0.934], ["O", 0.3522, 0.8731, 0.8066], ["O", 0.1747, 0.2753, 0.8621], ["O", 0.9978, 0.5127, 0.6414], ["O", 0.8247, 0.7674, 0.6959], ["O", 0.5154, 0.5067, 0.9578], ["Hf", 0.0832, 0.0438, 0.7823], ["O", 0.6639, 0.0474, 0.9067], ["Hf", 0.9737, 0.8253, 0.664], ["O", 0.7361, 0.0771, 0.7931], ["Hf", 0.6871, 0.6916, 0.9359], ["O", 0.0209, 0.865, 0.7577], ["Ta", 0.1031, 0.1074, 0.9278], ["O", 0.3658, 0.5079, 0.8302], ["O", 0.477, 0.4653, 0.6455], ["O", 0.6948, 0.3476, 0.9604], ["O", 0.204, 0.1465, 0.7441], ["O", 0.6775, 0.5102, 0.9164], ["Ta", 0.5248, 0.8495, 0.667], ["O", 0.3041, 0.9418, 0.7466], ["O", 0.5037, 0.1937, 0.9171], ["O", 0.2119, 0.5341, 0.9094], ["O", 0.87, 0.8096, 0.9095], ["O", 0.3252, 0.658, 0.9624], ["O", 0.4766, 0.6796, 0.6868], ["O", 0.9437, 0.0745, 0.6972], ["O", 0.1636, 0.988, 0.9128], ["O", 0.3457, 0.345, 0.6943], ["O", 0.8779, 0.096, 0.8513], ["Ta", 0.6828, 0.6094, 0.7214], ["O", 0.1367, 0.8162, 0.6429], ["Hf", 0.4646, 0.4129, 0.8142], ["O", 0.2456, 0.2881, 0.9243], ["O", 0.0145, 0.5349, 0.96], ["Hf", 0.9085, 0.2168, 0.7761], ["O", 0.8815, 0.8891, 0.8011], ["O", 0.1832, 0.3621, 0.6425], ["O", 0.6478, 0.8367, 0.6421], ["O", 0.1878, 0.9051, 0.8615], ["O", 0.3569, 0.1809, 0.6426], ["Hf", 0.381, 0.7037, 0.8218], ["Hf", 0.0054, 0.5367, 0.8268], ["O", 0.644, 0.9962, 0.6916], ["O", 0.3737, 0.6954, 0.8643], ["O", 0.8321, 0.1666, 0.6415], ["Hf", 0.3439, 0.0106, 0.9362], ["O", 0.7774, 0.5599, 0.7464], ["O", 0.0224, 0.0533, 0.9634], ["O", 0.4348, 0.1586, 0.6972], ["O", 0.8993, 0.3397, 0.7483], ["O", 0.1717, 0.3957, 0.7394], ["O", 0.3269, 0.1636, 0.9593], ["Hf", 0.833, 0.1505, 0.6817], ["O", 0.9519, 0.0862, 0.9052], ["Ta", 0.3053, 0.3442, 0.7392], ["Ta", 0.2937, 0.9768, 0.7091], ["O", 0.9968, 0.6253, 0.6912], ["O", 0.0663, 0.2051, 0.8031], ["O", 0.4979, 0.509, 0.7338]]}, "definitions": "The barrier for holes is the channel's valence edge less the insulator's, and that for electrons is the insulator's conduction edge less the channel's. By our own rule, the glass's valence edge passes over one filled level for every 20 anions, which in oxides usually puts it 0.2 to 0.7 eV under the highest, and with nitrogen can put it further. Its conduction edge passes over up to as many empty levels that are spread over fewer than ten atoms.", "run_times": ["r²SCAN and HSE06 on the channel's crystal (4 atoms): 11 s on 16 vCPUs (Intel Xeon).", "melt, quench and vibrations of the glass with PET-MAD, 6 runs (104 atoms): 1,465 to 3,469 s each on 4 vCPUs (AMD EPYC, Intel Xeon).", "r²SCAN relaxation of the glass in the DFT code, 6 runs (104 atoms): 164 to 480 s each on 16 vCPUs (AMD EPYC).", "levels of the glass in the DFT code, once with HSE06 and twice with dielectric-dependent PBE0, 6 runs (104 atoms): 425 to 805 s each on 16 vCPUs (AMD EPYC, Intel Xeon).", "melt and quench of the insulator on the channel with PET-MAD, 10 runs (281 atoms): 638 to 2,534 s each on 16 vCPUs (AMD EPYC, Intel Xeon).", "r²SCAN relaxation of the stack in the DFT code, 10 runs (371 atoms): 444 to 1,851 s each on 16 vCPUs (AMD EPYC, Intel Xeon)."]}